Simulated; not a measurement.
{"formula": "CsNaAc2O4", "space_group": "Cmcm", "property": "band gap", "method": {"name": "HSE06, without phonons or spin–orbit coupling, but for the values that name the coupling", "program": "dft", "known_error": "In our tests on crystals other than halides to which it gave 4 to 6 eV, HSE06 missed 14 measured band gaps by 0.4 eV on average, nearly always too narrow, and 28 edges of absorption by as much, either way."}, "notes": ["The change that spin–orbit coupling makes to the gap is from HSE06 made self-consistent with it.", "Coordinates of k are in the reciprocal axes of the conventional cell."], "values": {"band_gap_eV": 4.31, "gap_type": "indirect", "valence_top_at": "zone-boundary point k = (0.5, 0.5, 0)", "conduction_bottom_at": "Γ", "least_direct_gap_eV": 4.36, "least_direct_gap_at": "Γ", "band_gap_with_spin_orbit_eV": 4.08, "least_direct_gap_with_spin_orbit_eV": 4.26}, "structure": {"cell": {"a": 3.916, "b": 12.884, "c": 13.022}, "sites": [["Cs", "4c", 0, 0.0895, 0.25], ["Na", "4c", 0, 0.8097, 0.25], ["Ac", "8f", 0, 0.3676, 0.0569], ["O", "4a", 0, 0, 0], ["O", "4c", 0, 0.3994, 0.25], ["O", "8f", 0, 0.2484, 0.5903]], "relaxed_in": "r²SCAN", "starting_structure": "a calculated one from the Alexandria database"}, "ground_state": {"method": "r²SCAN", "program": "dft", "energy_above_hull_meV_per_atom": 37, "band_gap_eV": 3.51, "band_gap_with_spin_orbit_eV": 3.31, "magnetic_order": "none"}, "run_times": {"this_property": ["HSE06 single point with band energies (16 atoms, 20 k-points, bands at 5 k-points): 34 s on 32 vCPUs (Intel Xeon).", "HSE06 single point with band energies (16 atoms, 12 k-points, bands at 1 k-point): 23 s on 16 vCPUs (Intel Xeon).", "HSE06+SOC single point with band energies (16 atoms, 12 k-points, bands at 1 k-point): 11 min on 32 vCPUs (Intel Xeon).", "Together these used 6.2 vCPU-hours."]}}